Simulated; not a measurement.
{"formula": "Ba2BN2F", "space_group": "Pnma", "property": "point defect", "of": {"defect": "N on F's site"}, "method": {"name": "HSE06 supercell at one k-point, with the atoms held where r²SCAN left them after a search in PBEsol, and corrected for its size", "program": "VASP 6.6.1, with our DFT code for the band gap and the permittivities, and pydefect 0.10.1 for the correction"}, "notes": ["Charges from +2 to −2 were calculated, in a supercell of 72 atoms whose images lie 10.5 Å apart. There, at one mean-value k-point, away from Γ, VASP relaxed 19 defect structures with PBEsol, and then, with r²SCAN, the best at each charge that the defect held. A relaxation stops, often at its first step in the second functional, once it is predicted to gain under 4 meV more in the first or 8 meV in the second, and that gain is counted. One that runs out of steps may have up to 50 meV left. The size correction (after Kumagai and Oba) uses a static permittivity of 12.8 to 13.0 by axis.", "Each charge's spin was chosen at a k-point that splits degenerate levels, and in PBEsol unless another came close there, so a higher one may be the true one. Only the nearest neighbours are listed, so longer bonds may be left out.", "The remaining notes are on the crystal's structure and ground state.", "The gap in r²SCAN is typically 20 to 30% too narrow, by our tests."], "caution": "Some of these results are doubtful; see the notes after them.", "structure": {"cell": {"a": 10.607, "b": 4.192, "c": 10.536}, "sites": [["Ba", "4c", 0.0287, 0.25, 0.1654], ["Ba", "4c", 0.1777, 0.25, 0.5144], ["B", "4c", 0.2226, 0.25, 0.8299], ["N", "4c", 0.1422, 0.25, 0.9293], ["N", "4c", 0.3111, 0.25, 0.7397], ["F", "4c", 0.4495, 0.25, 0.0949]], "relaxed_in": "r²SCAN", "starting_structure": "a guess, made by putting other elements into another crystal's structure, and relaxing or resizing it with learned potentials"}, "values": {"host_band_gap_eV": 3.69, "stable_charges": [0, -1, -2], "transition_levels": [{"charges": "0/-1", "above_valence_band_eV": 1.12, "below_conduction_band_eV": 2.57}, {"charges": "-1/-2", "above_valence_band_eV": 2.25, "below_conduction_band_eV": 1.44}]}, "ground_state": {"method": "r²SCAN", "program": "our DFT code", "energy_above_hull_meV_per_atom": 0, "magnetic_order": "none"}, "notes_on_the_results": {"notes": ["VASP then ran HSE06 on three of the defect's structures and on the perfect cell, with the atoms held. Those are the states that were stable in r²SCAN or might become so, and the hybrid hasn't tested any other charge. The valence-band top is the perfect cell's highest level, moved by r²SCAN's step from its k-point to the true top, and the gap of 3.7 eV is HSE06's by our DFT code.", "As the Fermi level rises through the gap, the defect's charge goes from 0 to −1, then −2. (0/−1) lies 1.12 eV above the valence-band top and 2.57 eV below the conduction-band bottom. (−1/−2) lies 2.25 eV above the valence-band top and 1.44 eV below the conduction-band bottom. No positive state was found to be stable in the gap.", "Counting from the valence-band top, the study from r²SCAN's energies, in the same gap, has (0/−1) at 1.07 eV; (−1/−2) at 2.22 eV.", "At a charge of −2, it has 4 Ba at 2.48 to 2.54 Å and 2 F at 3.26 Å, where F had 4 Ba at 2.63 to 2.68 Å and 2 F at 3.09 Å. At a charge of −1, with one unpaired electron and 82% of the atoms' spin on one N, it has 4 Ba at 2.44 to 2.70 Å and 2 F at 3.17 to 3.25 Å, where F had 4 Ba at 2.63 to 2.68 Å and 2 F at 3.09 Å. At a charge of 0, with two unpaired electrons and 87% of the atoms' spin on one N, it has 4 Ba at 2.67 to 2.76 Å and 2 F at 3.11 Å, where F had 4 Ba at 2.63 to 2.68 Å and 2 F at 3.09 Å.", "HSE06 often makes so wide a gap too narrow, by a few tenths of an eV or, in the widest, by over 2 eV, so levels may lie further from one edge or both than is given, and one just inside the true gap may be missed."], "on_the_method": {"known_error": "This sort of defect wasn't checked systematically, but donors' levels deeper than 0.1 eV were 0.3 eV from measured ones on average, and anion vacancies' 0.5 eV."}}, "run_times": {"this_property": ["Our DFT code, r²SCAN single point (24 atoms, 24 k-points): 17 s on 4 vCPUs (AMD EPYC).", "Our DFT code, HSE06 single point with band energies (24 atoms, 32 k-points, bands at 1 k-point): 1.7 min on 32 vCPUs (AMD EPYC).", "Our DFT code, r²SCAN single point with band energies (24 atoms, 63 k-points, bands at 4 k-points): 26 s on 4 vCPUs (AMD EPYC).", "Our DFT code, r²SCAN DFPT Γ-point phonons, permittivity and Born charges with their ground state (24 atoms, 32 k-points, further k-points of its own for the field's response): 66 s on 16 vCPUs (AMD EPYC).", "pydefect, finite-size charge corrections, 20 runs: 2 to 3 s each on 4 vCPUs (AMD EPYC), summing to 46 s.", "Its runs, timed or not, include those on the perfect crystal, and the semilocal search for the defect's structures."]}}